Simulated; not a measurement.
{"formula": "Ge7Si25", "space_group": "P1", "property": "point defect", "of": {"defect": "N on Ge's site", "site": ["Ge", "1a", 0.8729, 0.3722, 0.751]}, "method": {"name": "r²SCAN supercell at one k-point, searched from several starting structures in PBEsol, corrected for its size, and set against HSE06's band edges", "program": "VASP 6.6.1, with our DFT code for the band edges and the permittivity, and pydefect 0.10.1 for the correction", "known_error": "Twenty donors' levels were 0.15 eV from measured ones on average, but the seven deeper than 0.1 eV were 0.4 off and the worst 1.4; formation energies were 0.5 eV off for Schottky and Frenkel pairs, nearly all in halides, and a like calculation of neutral oxygen vacancies was 0.8 eV off."}, "notes": ["N₂ is taken as no richer than at 1000 K and 1 bar, and all else is at 0 K.", "Only the nearest neighbours are listed, so longer bonds may be left out."], "caution": "Some of these results are doubtful; see the notes after them.", "structure": {"cell": {"a": 6.721, "b": 6.722, "c": 15.523, "alpha": 90, "beta": 90, "gamma": 70.53}, "sites": [["Ge", "1a", 0, 0, 0], ["Ge", "1a", 0.0003, 0.5004, 0.1248], ["Ge", "1a", 0.3725, 0.873, 0.7513], ["Ge", "1a", 0.3789, 0.8723, 0.2521], ["Ge", "1a", 0.8712, 0.3775, 0.2544], ["Ge", "1a", 0.8729, 0.3722, 0.751], ["Ge", "1a", 0.9951, 0.9949, 0.2534], ["Si", "1a", -0.0001, 0.4999, 0.3804], ["Si", "1a", -0.0005, 0.4994, 0.625], ["Si", "1a", -0.0003, 0.4998, 0.8767], ["Si", "1a", 0.3733, 0.3736, 0.3782], ["Si", "1a", 0.373, 0.3732, 0.6259], ["Si", "1a", 0.3732, 0.3735, 0.8771], ["Si", "1a", 0.3729, 0.8734, 0.5022], ["Si", "1a", 0.3786, 0.8727, 0.0012], ["Si", "1a", 0.3792, 0.3729, 0.1258], ["Si", "1a", 0.4953, 0.4953, 0.2525], ["Si", "1a", 0.4949, 0.4948, 0.7514], ["Si", "1a", 0.5003, 0.0002, 0.1249], ["Si", "1a", 0.4998, -0.0002, 0.3795], ["Si", "1a", 0.4995, -0.0004, 0.625], ["Si", "1a", 0.4999, -0.0003, 0.8775], ["Si", "1a", 0.5, 0.4998, 0.0009], ["Si", "1a", 0.4995, 0.4995, 0.5021], ["Si", "1a", 0.8705, 0.8768, 0.1257], ["Si", "1a", 0.8716, 0.3773, 0.9991], ["Si", "1a", 0.8722, 0.8719, 0.3808], ["Si", "1a", 0.8722, 0.8718, 0.8747], ["Si", "1a", 0.8733, 0.3726, 0.5026], ["Si", "1a", 0.8728, 0.8726, 0.6259], ["Si", "1a", 0.9948, 0.9947, 0.7506], ["Si", "1a", 0.9995, 0.9994, 0.503]], "relaxed_in": "r²SCAN", "starting_structure": "a calculated one from the Open Quantum Materials Database"}, "values": {"host_band_gap_eV": 1.06, "stable_charges": [0, -1], "further_charges_may_be_stable": true, "transition_levels": [{"charges": "0/-1", "above_valence_band_eV": 0.47, "below_conduction_band_eV": 0.59}], "formation_energy_with_fermi_level_at_valence_band_top_eV": {"0": 3.94, "-1": 4.41}, "formation_energy_with_fermi_level_in_mid_gap_eV": 3.88, "growth_for_these_energies": {"favours_the_defect": "most", "chemical_potentials_from_elements_at_0_K_eV": {"N": -2.25, "Ge": 0.0}, "in_equilibrium_with": ["the phases into which the crystal would decompose, in its place", "elemental Si", "solid Si₃N₄ from the Materials Project"]}, "unpaired_electrons": {"0": 1, "-1": 0}, "capture_of_a_carrier": {"charge_before": 0, "captures": "electron", "zero_phonon_line_eV": 0.59, "relaxation_energy_eV": 0.5, "mean_phonon_energy_meV": 12, "huang_rhys_factor": 40.8, "classical_barrier_to_nonradiative_capture_eV": 0.0, "emission_peak_if_radiative_eV": null, "emission_width_at_300_K_eV": null}}, "ground_state": {"method": "r²SCAN", "program": "our DFT code", "energy_above_hull_meV_per_atom": 6, "magnetic_order": "none"}, "notes_on_the_results": {"notes": ["Charges from +1 to −1 were calculated, in a supercell of 96 atoms whose images lie 11.0 Å apart. There, at one mean-value k-point, away from Γ, VASP relaxed ten defect structures with PBEsol, and then, with r²SCAN, the best at each charge that the defect held. A relaxation stops, often at its first step in the second functional, once it is predicted to gain under 4 meV more in the first or 8 meV in the second, and that gain is counted. One that runs out of steps may have up to 50 meV left. The size correction (after Kumagai and Oba) uses a static permittivity of 12.3. Of three sites it is on the one that is lowest at a charge of +1, by 0.02 and 0.03 eV in PBEsol. Its other charges were started only there, and on another site its levels may differ. Of the seven sites that Ge has, only three were calculated.", "Aligned by the mean electrostatic potential, HSE06's valence-band top lies 0.23 eV below r²SCAN's, and its conduction-band bottom 0.11 eV above r²SCAN's, whose gap is 0.72 eV with the supercell's settings. Unless it is said below, a deep level stays put while those edges move, so its depth changes by that edge's shift.", "It isn't clear whether one of its orbitals shifts with a band edge from r²SCAN to HSE06, which leaves its donor level (between 0.55 and 1.06 eV below the conduction-band bottom) unsettled.", "At a charge of 0, with one unpaired electron and 55% of the atoms' spin on one N and four Si, it has 4 Si at 2.00 to 2.04 Å, where Ge had 4 Si at 2.40 Å. At a charge of −1, it has 3 Si at 1.82 to 1.84 Å, where Ge had 4 Si at 2.40 Å (of which 1 Si is now 3.09 Å away), and lies 0.8 Å off the site.", "These energies put the crystal 6 meV per atom above its competing phases of other formulas, which is within the functional's error, so it is taken as level with them, which narrows the chemical potentials' range or fixes them.", "At a charge of 0 the defect can capture an electron from the conduction-band bottom, which frees 0.59 eV. The atoms then move, by 4.8 amu^½ Å in mass-weighted distance, and give 0.50 eV to phonons, so the emission peaks at 0.09 eV. By the forces that set off that motion, the phonons' mean energy is 12 meV, and so the Huang–Rhys factor is 41. That makes the band 0.18 eV wide at half its height in the cold, and 0.38 eV at 300 K. The two states' parabolas cross 0.00 eV up, which is the classical barrier to capture without light. Any error in HSE06's gap passes into these energies. Stiff modes rule the phonons' mean energy, so the Huang–Rhys factor is a lower bound. By these energies so much of what the capture frees goes to phonons that it would hardly give light, so its peak and width are only for information. In our tests in GaN, this method's emission peaks were 0.15 to 0.9 eV too low.", "These further numbers aren't settled. A state at a charge of +1 isn't counted, since a carrier is too loosely held for this method to be trusted on its energy. If it is counted, then by r²SCAN's own states, at +1, 0 and −1, (+1/0) lies 0.09 eV above the valence-band top. A carrier in a wide orbital is counted from its band edge there, and moves with it from r²SCAN to HSE06. The energy of so spread a hole depends on the cell. At its one k-point, the perfect crystal's highest filled level lies 0.14 eV below the valence-band top.", "By a count of its electrons it could be a donor, but no run at a positive charge gave a state that is counted. r²SCAN's valence band lies above HSE06's, and may cover a donor level. So any level near that band may be wrong, and a positive charge may be stable.", "The remaining notes are on the crystal's structure and ground state.", "At its size, the gap in r²SCAN is typically 20 to 40% too narrow, by our tests, and can be under half the real one."]}, "run_times": {"this_property": ["Our DFT code, r²SCAN single point (32 atoms, 18 k-points): 12 s on 16 vCPUs (AMD EPYC).", "Our DFT code, HSE06 single point with band energies (32 atoms, 18 k-points, bands at 4 k-points): 5.1 min on 32 vCPUs (AMD EPYC).", "Our DFT code, r²SCAN single point with band energies (32 atoms, 40 k-points, bands at 4 k-points): 24 s on 16 vCPUs (AMD EPYC).", "Our DFT code, r²SCAN DFPT Γ-point phonons, permittivity and Born charges with their ground state (32 atoms, 32 k-points, 147-point k-mesh for the density and further k-points of its own for the field's response): 22 min on 16 vCPUs (AMD EPYC).", "pydefect, finite-size charge corrections, 11 runs: 3 s each on 4 vCPUs (AMD EPYC), summing to 33 s.", "Its runs, timed or not, include those on the perfect crystal, and any on an element, but not those behind its hull of competing phases."]}}